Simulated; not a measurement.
{"formula": "C12H12O6P2", "space_group": "P2_1/c", "property": "electric field gradients and quadrupole couplings", "method": {"name": "r²SCAN+rVV10", "program": "dft", "known_error": "In our tests on 74 crystals, 83 quadrupole couplings of various elements lay typically 10% from the measured ones, and within 25% four times in five, though small ones can be far off."}, "notes": ["The gradients are for atoms at rest. Vzz is the tensor's principal value of largest size. A coupling is the size of eQVzz/h, for the isotope's tabulated quadrupole moment Q (Stone, IAEA, INDC(NDS)-0833, 2021). A site's number counts its element's sites in the structure's order.", "Our tests had no ²H. Where water or a CH₃, NH₃ or NH₄ group turns, a measured coupling is an average, and can be far smaller.", "The remaining notes are on the crystal's structure and ground state.", "In a crystal of molecules, the gap in r²SCAN+rVV10 was typically 35 to 45% narrower than by G₀W₀ in our tests."], "values": {"sites": {"C1": {"Vzz_1e21_V_per_m2": 2.87, "asymmetry": 0.37}, "C2": {"Vzz_1e21_V_per_m2": 2.84, "asymmetry": 0.09}, "C3": {"Vzz_1e21_V_per_m2": 2.91, "asymmetry": 0.1}, "C4": {"Vzz_1e21_V_per_m2": 3.24, "asymmetry": 0.07}, "C5": {"Vzz_1e21_V_per_m2": 3.45, "asymmetry": 0.16}, "C6": {"Vzz_1e21_V_per_m2": 2.19, "asymmetry": 0.4}, "H1": {"Vzz_1e21_V_per_m2": 2.9, "asymmetry": 0.08, "isotope": "2H", "quadrupole_coupling_size_MHz": 0.2, "highest_NQR_line_MHz": 0.154}, "H2": {"Vzz_1e21_V_per_m2": 2.88, "asymmetry": 0.07, "isotope": "2H", "quadrupole_coupling_size_MHz": 0.199, "highest_NQR_line_MHz": 0.153}, "H3": {"Vzz_1e21_V_per_m2": 2.82, "asymmetry": 0.06, "isotope": "2H", "quadrupole_coupling_size_MHz": 0.195, "highest_NQR_line_MHz": 0.149}, "H4": {"Vzz_1e21_V_per_m2": 2.81, "asymmetry": 0.05, "isotope": "2H", "quadrupole_coupling_size_MHz": 0.195, "highest_NQR_line_MHz": 0.148}, "H5": {"Vzz_1e21_V_per_m2": 2.26, "asymmetry": 0.1, "isotope": "2H", "quadrupole_coupling_size_MHz": 0.156, "highest_NQR_line_MHz": 0.121}, "H6": {"Vzz_1e21_V_per_m2": 2.46, "asymmetry": 0.11, "isotope": "2H", "quadrupole_coupling_size_MHz": 0.17, "highest_NQR_line_MHz": 0.132}, "P": {"Vzz_1e21_V_per_m2": -3.18, "asymmetry": 0.79}, "O1": {"Vzz_1e21_V_per_m2": 11.2, "asymmetry": 0.6, "Vzz_axis": "at 35° to the line to its nearest atom, an H", "isotope": "17O", "quadrupole_coupling_size_MHz": 6.92, "highest_NQR_line_MHz": 1.96}, "O2": {"Vzz_1e21_V_per_m2": 8.37, "asymmetry": 0.55, "Vzz_axis": "towards a neighbouring P", "isotope": "17O", "quadrupole_coupling_size_MHz": 5.18, "highest_NQR_line_MHz": 1.48}, "O3": {"Vzz_1e21_V_per_m2": 11.9, "asymmetry": 0.62, "Vzz_axis": "at 30° to the line to its nearest atom, an H", "isotope": "17O", "quadrupole_coupling_size_MHz": 7.36, "highest_NQR_line_MHz": 2.07}}}, "structure": {"cell": {"a": 13.05, "b": 6.896, "c": 6.628, "beta": 100.14}, "sites": [["C", "4e", 0.0498, 0.0019, 0.461], ["C", "4e", 0.0544, 0.0698, 0.2632], ["C", "4e", 0.143, 0.562, 0.0814], ["C", "4e", 0.1478, 0.0785, 0.1913], ["C", "4e", 0.2366, 0.5543, 1.01], ["C", "4e", 0.2401, 0.0181, 0.3146], ["H", "4e", 0.0153, 0.6182, 0.3373], ["H", "4e", 0.1447, 0.6183, 0.2344], ["H", "4e", 0.1488, 0.1319, 0.0377], ["H", "4e", 0.307, 0.6053, 0.107], ["H", "4e", 0.3636, 0.1139, 0.9041], ["H", "4e", 0.4909, 0.6766, 0.7848], ["P", "4e", 0.3604, 0.0408, 0.2245], ["O", "4e", 0.3367, 0.0085, 0.9886], ["O", "4e", 0.4087, 0.2382, 0.2753], ["O", "4e", 0.4249, 0.6308, 0.83]], "relaxed_in": "r²SCAN+rVV10", "starting_structure": "a measured one from the Crystallography Open Database"}, "ground_state": {"method": "r²SCAN+rVV10", "program": "dft", "energy_above_hull_meV_per_atom": 107, "magnetic_order": "none"}, "notes_on_the_results": {"notes": ["By Löwdin's projections, O1's p orbital along the axis of Vzz holds 1.47 electrons, and the two across it 1.80 each on average; O2's p orbital along the axis of Vzz holds 1.54 electrons, and the two across it 1.77 each on average; O3's p orbital along the axis of Vzz holds 1.46 electrons, and the two across it 1.80 each on average. These counts move charge from anions to cations, so they compare only between sites with like neighbours, and to about 0.03 electron. In our tests such counts followed large changes of a gradient, but not always those of about 10%."]}, "run_times": {"this_property": ["r²SCAN+rVV10 single point with electric field gradients (64 atoms, 72 k-points): 16 s on 16 vCPUs (AMD EPYC).", "r²SCAN+rVV10 single point (64 atoms, 72 k-points): 22 s on 16 vCPUs (AMD EPYC).", "Together these used 10 vCPU-minutes."]}}